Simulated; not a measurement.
{"formula": "Y7Zn2Te2", "space_group": "Imm2", "property": "electric field gradients and quadrupole couplings", "method": {"name": "r²SCAN", "program": "dft", "known_error": "In our tests on 74 crystals, none a known magnet or with a U, 83 quadrupole couplings lay typically 10% from the measured ones, but small ones can be far off, and in four salts with nearly degenerate d orbitals Fe's Mössbauer splittings were mostly 1.6 to 3 times too large."}, "notes": ["The gradients are for atoms at rest. Vzz is the tensor's principal value of largest size. A coupling is the size of eQVzz/h, for the isotope's tabulated quadrupole moment Q (Stone, IAEA, INDC(NDS)-0833, 2021). A site's number counts its element's sites in the structure's order.", "Spin–orbit coupling is left out, which can move the gradients at and beside Te. In our tests it moved some heavy elements' by next to nothing, and Bi's in Bi₂Se₃ by over half."], "caution": "Some of these results are doubtful; see the notes after them.", "values": {"sites": {"Y1": {"Vzz_1e21_V_per_m2": 4.75, "asymmetry": 0.14}, "Y2": {"Vzz_1e21_V_per_m2": -4.65, "asymmetry": 0.15}, "Y3": {"Vzz_1e21_V_per_m2": 5.03, "asymmetry": 0.08}, "Y4": {"Vzz_1e21_V_per_m2": 2.25, "asymmetry": 0.87}, "Zn": {"Vzz_1e21_V_per_m2": -0.6, "asymmetry": 0.28, "isotope": "67Zn", "quadrupole_coupling_size_MHz": 1.78, "highest_NQR_line_MHz": 0.525}, "Te1": {"Vzz_1e21_V_per_m2": -6.98, "asymmetry": 0.27}, "Te2": {"Vzz_1e21_V_per_m2": 1.7, "asymmetry": 0.62}}}, "structure": {"cell": {"a": 4.112, "b": 15.442, "c": 9.709}, "sites": [["Y", "2a", 0, 0, 0], ["Y", "4d", 0, 0.1258, 0.411], ["Y", "4d", 0, 0.3158, 0.617], ["Y", "4d", 0, 0.3575, 0.2536], ["Zn", "4d", 0, 0.2371, 0.9199], ["Te", "2a", 0, 0, 0.663], ["Te", "2b", 0, 0.5, 0.7597]], "relaxed_in": "r²SCAN", "starting_structure": "a calculated one from the Alexandria database"}, "ground_state": {"method": "r²SCAN", "program": "dft", "energy_above_hull_meV_per_atom": 0, "magnetic_order": "ferromagnetic", "kind_of_order_is_decided_in_this_method": false}, "notes_on_the_results": {"notes": ["At Zn, a coarser mesh of k-points changes the gradient by 7%.", "At Y1, Y2, Y3, Y4, Te1 and Te2, a coarser mesh of k-points may change the gradient by up to a quarter, or by 0.04 × 10²¹ V/m² where it is small.", "The gradients are those of the magnetic state, whose order, uneven filling of the orbitals or slight distortion can give a site a gradient or an asymmetry that the structure's symmetry forbids. Where it makes a site's atoms differ, the largest is given. Vzz runs from −0.60 to −0.20 at Zn, from −4.65 to −4.08 at Y2, from −4.05 to +5.03 at Y3 and from −1.90 to +2.25 at Y4. An NQR line leaves out the hyperfine field of that order, which would split it.", "Where the asymmetry is near 1, Vzz's sign and axis say little.", "The remaining notes are on the crystal's structure and ground state.", "The magnetic order is undecided, since the lowest states are too close to rank with confidence. DFT often gives a metal weak moments that the real one lacks, so this one's may not be real.", "In its magnetic order, a distortion shifts atoms by up to 0.02 Å, which is averaged out in the structure that is given."]}, "run_times": {"this_property": ["r²SCAN single point with electric field gradients, with its SCF unconverged, 3 runs (22 atoms, spin-polarised): from 11 min (144 k-points) to 42 min (330 k-points) on 16 vCPUs (AMD EPYC), summing to 71 min.", "r²SCAN single point with electric field gradients, 2 runs (22 atoms, spin-polarised): 11 min (330 k-points) and 19 min (144 k-points) on 32 vCPUs (AMD EPYC).", "r²SCAN single point with electric field gradients (22 atoms, 144 k-points, spin-polarised): 8.4 min on 16 vCPUs (AMD EPYC).", "Together these used 37 vCPU-hours."]}}